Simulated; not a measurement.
{"material": "amorphous B₅₃Si₄₇ at 2.061 g/cm³", "family": "covalent amorphous films", "design": {"base": "Si", "second": "B", "second_percent": 53, "third": null, "third_percent": 0, "fourth": null, "fourth_percent": 0, "packing": 87}, "nominal_atomic_percent": {"B": 53.0, "Si": 47.0}, "method": "One cell of this glass, which learned potentials quenched from the melt and DFT then relaxed. One cell's values scatter about the glass's. Springs hindered gas molecules from forming while it was hot, and where there is Si they also hinder any O from bonding to C or H. The density is an input. So fast a quench leaves far more dangling bonds than a real film has, and the composition may really crystallise or unmix. VASP then calculated the cells in r²SCAN+rVV10 at one k-point, without spin. A cell counts as relaxed if no force is over 0.15 eV/Å. A learned potential proposes how the ions follow a strain or a field, and directions in which it slides are pinned. That can leave one cell's modulus a fifth too high. The moduli are Voigt's averages, an upper bound. Neighbours are counted within 0.4 Å of the sum of their covalent radii but not across four-membered rings, and their means are over the atoms other than hydrogen. The mean bond length averages each kind of bond's median, and leaves out bonds to hydrogen. The formation energy is from the elements' crystals and molecules, whose runs had their own cutoff and k-meshes, with no correction. The electrons' responses are plain r²SCAN's. The spectrum is of independent electrons on a finer mesh, with the empty bands raised by HSE06's shift. The index is at 633 nm, from ε∞ in a finite field, with that spectrum's dispersion. A defect's absorption can pull a cell's index below √ε∞.", "check_against_measurements": {"summary": "Against measurements on deposited films, at their measured densities, this method's mean error, and its root-mean-square error in a change, were: Young's modulus 15% high and 31% (9 cases, and 4 with no value); index 31% high and 76% (10 cases, and 7 with no value); dielectric constant κ 4% low and 23% (13 cases, and 1 with no value). Over amorphous materials of all sorts, they were 1% high and 2% for 50 bond lengths, and 1% high and 13% for 53 coordination numbers. The index did no better than predicting no change. No formation energy or thermal conductivity was compared.", "properties": {"Young's modulus": {"bar": "missed, with an error in a change of 31%, against a bar of 22% and 143% for predicting no change", "least_change_taken_as_resolved": "37%"}, "dielectric constant κ": {"bar": "missed, with an error in a change of 23%, against a bar of 15% and 40% for predicting no change", "least_change_taken_as_resolved": "27%"}, "mean bond length": {"bar": "missed, with an error in a change of 2.7% among films, against a bar of 2% and 22% for predicting no change", "least_change_taken_as_resolved": "4%"}, "mean coordination number": {"bar": "missed, with an error in a change of 13% (15% among films), against a bar of 10% and 69% for predicting no change", "least_change_taken_as_resolved": "17%"}}, "failed": {"refractive index": "an error in a change of 76%, against a bar of 3.5% and 18% for predicting no change"}}, "atoms_in_the_cell": {"B": 54, "Si": 48}, "density_g_per_cm3": 2.061, "youngs_modulus_gpa": 120.117, "mean_coordination": 4.824, "mean_bond_length_angstrom": 2.037, "formation_energy_ev_per_atom": 0.365, "pressure_gpa": -4.528, "bulk_modulus_gpa": 74.381, "shear_modulus_gpa": 48.794, "hse06_gap_between_levels_at_gamma_ev": 0.394, "failures": ["It gave no response to a field. Its gap in r²SCAN is under 0.25 eV, which is too narrow for a finite field."], "structure_from_the_learned_potential": {"cubic_cell_side_angstrom": 11.589, "positions_angstrom": {"B": [[9.04, 0.751, 6.241], [8.638, 5.482, 8.865], [9.8, 1.144, 0.634], [9.48, 11.547, 10.953], [2.79, 2.125, 3.428], [1.662, 2.146, 2.13], [1.651, 10.154, 6.179], [4.768, 9.609, 6.139], [10.76, 1.221, 10.799], [9.082, 8.966, 6.202], [8.04, 3.704, 3.998], [1.713, 0.11, 8.679], [2.702, 1.334, 6.177], [10.127, 2.433, 9.492], [2.949, 1.161, 7.966], [7.624, 8.522, 9.011], [7.547, 8.182, 5.98], [8.171, 6.971, 9.719], [9.833, 2.287, 6.263], [7.218, 1.022, 6.067], [1.892, 10.024, 7.963], [7.827, 8.929, 7.43], [0.034, 2.78, 2.189], [10.638, 2.127, 3.582], [9.65, 3.099, 4.656], [6.869, 6.713, 5.353], [8.488, 1.881, 8.932], [0.67, 11.158, 7.334], [9.97, 2.039, 1.985], [9.932, 6.65, 9.532], [3.334, 11.017, 8.383], [6.826, 2.615, 6.645], [9.595, 9.225, 7.91], [1.305, 1.217, 7.344], [9.767, 0.738, 9.384], [1.29, 0.274, 5.846], [9.098, 5.424, 7.187], [3.495, 11.57, 3.741], [10.657, 2.693, 0.562], [10.322, 5.173, 8.29], [2.769, 2.724, 5.101], [9.347, 8.331, 9.68], [8.903, 2.295, 3.331], [10.741, 7.99, 8.533], [8.299, 1.957, 7.22], [10.586, 8.172, 6.787], [10.217, 5.098, 10.018], [8.069, 0.432, 9.873], [11.19, 3.857, 9.072], [3.952, 0.21, 6.903], [10.422, 3.613, 10.754], [10.735, 6.498, 7.321], [3.328, 10.122, 6.812], [2.982, 11.284, 5.437]], "Si": [[9.951, 9.558, 11.25], [5.931, 9.116, 2.659], [11.552, 2.746, 7.226], [9.139, 6.848, 5.768], [1.565, 4.417, 9.261], [4.357, 3.926, 5.48], [1.618, 0.16, 2.766], [6.913, 10.597, 8.95], [5.878, 8.518, 4.909], [0.726, 9.685, 11.207], [5.91, 11.253, 6.785], [0.572, 8.541, 5.515], [1.066, 8.541, 9.122], [5.924, 1.898, 0.978], [4.364, 0.155, 0.256], [8.137, 0.636, 4.21], [1.053, 6.317, 6.428], [7.689, 10.678, 2.403], [3.362, 2.971, 8.626], [10.212, 6.244, 3.677], [5.407, 5.818, 6.432], [2.47, 1.587, 0.341], [7.468, 7.423, 1.928], [5.715, 8.167, 9.915], [6.337, 2.747, 4.636], [11.331, 4.132, 3.813], [4.55, 6.558, 8.547], [7.817, 0.58, 0.488], [3.011, 3.705, 10.912], [7.786, 5.768, 3.685], [8.404, 3.715, 9.962], [5.465, 3.656, 7.606], [10.268, 11.124, 7.777], [4.808, 1.581, 3.183], [6.991, 6.594, 11.366], [11.351, 8.376, 3.217], [4.956, 4.53, 9.822], [6.594, 4.082, 11.417], [4.689, 10.445, 9.832], [11.545, 0.479, 4.368], [1.012, 0.381, 10.552], [3.868, 10.295, 2.167], [8.496, 3.838, 6.172], [9.762, 10.71, 5.216], [9.334, 8.993, 1.923], [1.556, 9.481, 1.802], [2.182, 6.564, 8.511], [1.25, 4.072, 5.597]]}}, "structure_relaxed_by_dft": {"cubic_cell_side_angstrom": 11.589, "positions_angstrom": {"B": [[9.017, 0.794, 6.184], [8.63, 5.559, 8.877], [9.802, 1.222, 0.582], [9.3, 0.085, 10.917], [2.81, 2.198, 3.463], [1.682, 2.107, 2.212], [1.663, 10.178, 6.174], [4.807, 9.548, 6.191], [10.726, 1.363, 10.717], [9.158, 8.924, 6.187], [8.063, 3.697, 3.99], [1.691, 0.116, 8.682], [2.692, 1.361, 6.202], [10.13, 2.472, 9.343], [2.922, 1.176, 7.984], [7.698, 8.639, 8.98], [7.615, 7.889, 6.052], [8.09, 7.053, 9.744], [9.817, 2.33, 6.25], [7.189, 1.028, 6.035], [1.88, 10.029, 7.951], [7.87, 8.817, 7.347], [0.019, 2.753, 2.168], [10.641, 2.104, 3.535], [9.673, 3.084, 4.614], [6.816, 6.657, 5.159], [8.461, 1.958, 8.841], [0.656, 11.161, 7.331], [9.92, 2.127, 1.951], [9.849, 6.681, 9.724], [3.319, 11.023, 8.388], [6.721, 2.599, 6.622], [9.526, 9.196, 7.947], [1.271, 1.233, 7.35], [9.733, 0.797, 9.295], [1.278, 0.292, 5.842], [9.087, 5.485, 7.202], [3.556, 11.555, 3.773], [10.706, 2.718, 0.589], [10.354, 5.417, 8.414], [2.792, 2.766, 5.144], [9.357, 8.372, 9.745], [8.885, 2.267, 3.325], [10.743, 7.911, 8.565], [8.271, 2.045, 7.154], [10.651, 8.19, 6.808], [10.157, 5.095, 10.086], [8.057, 0.532, 9.701], [11.21, 3.976, 9.104], [3.941, 0.249, 6.921], [10.458, 3.478, 10.682], [10.83, 6.492, 7.209], [3.34, 10.137, 6.816], [2.97, 11.324, 5.452]], "Si": [[9.923, 9.653, 11.29], [5.931, 9.058, 2.715], [11.533, 2.778, 7.245], [9.375, 6.872, 5.719], [1.571, 4.451, 9.275], [4.394, 3.88, 5.506], [1.661, 0.044, 2.792], [6.856, 10.66, 8.954], [5.712, 8.305, 4.928], [0.696, 9.729, 11.197], [5.89, 11.263, 6.775], [0.646, 8.548, 5.533], [1.065, 8.546, 9.133], [5.955, 1.826, 1.011], [4.42, 0.083, 0.273], [8.14, 0.628, 4.216], [1.146, 6.326, 6.372], [7.728, 10.55, 2.61], [3.33, 2.952, 8.733], [10.214, 6.192, 3.597], [5.451, 5.79, 6.39], [2.474, 1.452, 0.374], [7.47, 7.391, 1.883], [5.715, 8.099, 9.867], [6.347, 2.754, 4.585], [11.363, 4.112, 3.809], [4.554, 6.52, 8.495], [7.903, 0.517, 0.803], [2.952, 3.648, 10.999], [7.794, 5.728, 3.567], [8.382, 3.732, 9.943], [5.439, 3.639, 7.657], [10.248, 11.101, 7.774], [4.803, 1.571, 3.195], [6.883, 6.595, 11.363], [11.377, 8.331, 3.234], [4.911, 4.5, 9.817], [6.561, 4.086, 11.403], [4.673, 10.397, 9.845], [11.545, 0.46, 4.334], [0.971, 0.414, 10.54], [3.896, 10.26, 2.19], [8.511, 3.879, 6.13], [9.783, 10.728, 5.25], [9.355, 8.965, 1.957], [1.588, 9.457, 1.768], [2.192, 6.586, 8.5], [1.264, 4.058, 5.628]]}}, "run_times": ["melt and quenches on learned NEPs in LAMMPS, and an anneal on PET-MAD-S 1.6, 6 runs (98 to 102 atoms): 4,674 to 7,760 s each on 4 vCPUs (AMD EPYC).", "r²SCAN+rVV10 relaxation in VASP, 6 runs (98 to 102 atoms): 407 to 1,359 s each on 16 vCPUs (AMD EPYC, Intel Xeon).", "r²SCAN response to a field in VASP, 3 runs (98 to 102 atoms): 1,373 to 1,684 s each on 16 vCPUs (AMD EPYC).", "r²SCAN+rVV10 force constants in VASP, 3 runs (98 to 102 atoms): 417 to 725 s each on 16 vCPUs (AMD EPYC).", "r²SCAN+rVV10 elastic constants in VASP, 6 runs (98 to 102 atoms): 699 to 1,069 s each on 16 vCPUs (AMD EPYC).", "HSE06 levels in VASP, 4 runs (98 to 102 atoms): 65 to 90 s each on 16 vCPUs (AMD EPYC, Intel Xeon).", "r²SCAN optical spectrum in VASP, 4 runs (98 to 102 atoms): 278 to 371 s each on 16 vCPUs (AMD EPYC).", "r²SCAN response to a field in VASP, with no result: 68 s on 16 vCPUs (AMD EPYC)."]}